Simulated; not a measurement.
{"formula": "YZrCo2Al", "space_group": "Imm2", "property": "magnetic ground state among collinear orders", "method": {"name": "r²SCAN", "program": "dft", "known_error": "On metals of V to Ni other than oxides and halides in our tests, it told rightly whether a magnet has a net moment or is an antiferromagnet in 82 of 96, made strong magnets' net moments 14% too large on average, and gave moments to 13 of 22 that have no magnetic order. Its competing phases and elements may have used any of our builds. Put on one zero, their energies agreed within 0.13 meV per atom in nine of ten, but about one magnetic run in fifty ended in another state."}, "notes": ["The moments are spins alone, and a site's is that within a sphere whose radius is about 0.4 of its atom's shortest bond.", "Moments that are too large can reverse the polarisation's sign, as they do in iron.", "r²SCAN puts the magnetic metals Cr, Fe and Co too low in energy beside many of their compounds, so one that has been made can seem unstable, most of all where that element is among its competing phases.", "In our tests r²SCAN made most magnetic metals' net moments too large, a few by over half. A weak moment can be several times too large, and even a large one may not be real."], "caution": "Some of these results are doubtful; see the notes after them.", "structure": {"cell": {"a": 4.134, "b": 5.269, "c": 7.976}, "sites": [["Y", "2a", 0, 0, 0], ["Zr", "2a", 0, 0, 0.4162], ["Co", "4d", 0, 0.2859, 0.71], ["Al", "2b", 0, 0.5, 0.2048]], "relaxed_in": "r²SCAN", "starting_structure": "a calculated one from the Open Quantum Materials Database"}, "values": {"magnetic_order": "ferromagnetic", "kind_of_order_is_decided_in_this_method": true, "net_moment_μB_per_formula_unit": 1.07, "magnetisation_T": 0.14, "site_moments_μB": {"Y": -0.13, "Zr": -0.3, "Co": 1.06}, "spin_polarisation_at_fermi_level_percent": -5, "list_of_orders": [{"order": "parallel spins", "energy_meV_per_magnetic_atom": 0}, {"order": "spins opposed in all of the Co–Co pairs at 3.01 Å, none at 4.13 Å and half at 4.51 Å", "energy_meV_per_magnetic_atom": 17.1}, {"order": "spins opposed in none of the Co–Co pairs at 3.01 Å, half at 4.13 Å and 1/4 at 4.51 Å", "energy_meV_per_magnetic_atom": 18.7}, {"order": "spins opposed in all of the Co–Co pairs at 3.01 Å, all at 4.13 Å and half at 4.51 Å", "energy_meV_per_magnetic_atom": 24}]}, "ground_state": {"method": "r²SCAN", "program": "dft", "energy_above_hull_meV_per_atom": 121}, "notes_on_the_results": {"notes": ["By their coarse meshes of k-points, the list's energies can be several meV off.", "The polarisation is averaged over about 0.1 eV, and is negative since it favours the minority spin.", "The opposed moments on Zr are too small to count in the order's name, and over 0.5 μB they would make it ferrimagnetic.", "This is the lowest state found from 12 collinear starts. The list's distances and energies, per Co, are from rougher runs with fewer k-points, on the structure relaxed from parallel spins. With the two compared states relaxed and with the full k-points, the best other state lies 14.2 meV per Co higher. The list leaves out further states, from +24 up."]}}